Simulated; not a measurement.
{"formula": "Rb3LaP2S8", "space_group": "P2_1", "property": "relaxed structure and formation energy", "method": {"name": "r²SCAN+rVV10", "program": "dft"}, "notes": ["A learned potential took the relaxation's first steps, and DFT finished it. No distortion of lower symmetry was looked for, except any that an order of spins or orbitals brings, so the crystal may be unstable against one.", "The hull is built from a list of measured and predicted phases of these elements, in the same method. Most of those were relaxed by a learned potential and then loosely by DFT, which in a few left the potential's cell as it was.", "A label such as Rb1 counts that element's sites, in the structure's order.", "Our list of phases has no other structure of this formula, so none was compared.", "The gap in r²SCAN+rVV10 is typically 20 to 30% too narrow, by our tests."], "structure": {"cell": {"a": 9.835, "b": 6.749, "c": 11.393, "beta": 89.46}, "sites": [["Rb", "2a", 0.0991, -0.0016, 0.349], ["Rb", "2a", 0.1418, 0.5, 0.0911], ["Rb", "2a", 0.336, 0.4947, 0.5709], ["La", "2a", 0.3869, 0.9824, 0.8495], ["P", "2a", 0.1227, 0.9992, 0.6879], ["P", "2a", 0.4049, 0.0132, 0.1686], ["S", "2a", 0.0586, 0.5038, 0.3918], ["S", "2a", 0.1402, 0.7522, 0.7934], ["S", "2a", 0.1491, 0.243, 0.7939], ["S", "2a", 0.2326, 0.0017, 0.07], ["S", "2a", 0.2935, 0.9929, 0.5834], ["S", "2a", 0.3993, 0.2544, 0.2758], ["S", "2a", 0.4195, 0.7624, 0.2665], ["S", "2a", 0.4312, 0.5491, 0.9437]], "relaxed_in": "r²SCAN+rVV10", "before_relaxation": {"source": "a guess, made by putting other elements into another crystal's structure, and relaxing or resizing it with learned potentials", "space_group": "P2_1", "cell": {"a": 9.87, "b": 6.829, "c": 11.789, "beta": 90.38}, "sites": [["Rb", "2a", 0.1027, 0, 0.3504], ["Rb", "2a", 0.1399, 0.5075, 0.0994], ["Rb", "2a", 0.3374, 0.495, 0.5788], ["La", "2a", 0.3855, 0.9845, 0.8535], ["P", "2a", 0.1248, 0.9996, 0.6864], ["P", "2a", 0.4073, 0.0118, 0.1621], ["S", "2a", 0.0561, 0.506, 0.3929], ["S", "2a", 0.1424, 0.7575, 0.7904], ["S", "2a", 0.1508, 0.2397, 0.7903], ["S", "2a", 0.2338, 0.0096, 0.0662], ["S", "2a", 0.2934, 0.9932, 0.5865], ["S", "2a", 0.4071, 0.2472, 0.2686], ["S", "2a", 0.419, 0.7596, 0.254], ["S", "2a", 0.4306, 0.5457, 0.9457]]}}, "values": {"formation_energy_eV_per_atom": -1.301, "energy_above_hull_meV_per_atom": 0, "cohesive_energy_eV_per_atom": 4.05, "band_gap_eV": 2.26, "gap_is_direct": false, "least_direct_gap_eV": 2.28, "density_g_per_cm3": 3.13, "volume_Å3_per_atom": 27.01, "magnetic_order": "none", "dimensions_of_bonding": 3, "is_polar": true, "nearest_neighbours_Å": {"P–S": 2.01, "La–S": 2.93, "Rb–S": 3.3}, "neighbours": {"Rb1": "9 S at 3.30 to 3.65 Å", "Rb2": "11 S at 3.31 to 4.13 Å", "Rb3": "10 S at 3.39 to 4.03 Å [1 more S at 4.37 Å]", "La": "8 S at 2.93 to 3.18 Å and 1 P at 3.20 Å [1 more P at 3.65 Å]", "P1": "4 S (1 at 2.01, 1 at 2.05 and 2 at 2.06 Å) and 1 La at 3.20 Å", "P2": "4 S (1 at 2.03, 2 at 2.04 and 1 at 2.06 Å)", "S1": "1 P at 2.01 Å and 5 Rb at 3.32 to 3.51 Å", "S2, S3, S6 and S7": "1 P at 2.03 to 2.06 Å, 1 La at 2.96 to 3.00 Å and 4 Rb at 3.34 to 3.99 Å", "S4 and S5": "1 P at 2.04 to 2.05 Å, 1 La at 2.93 to 3.18 Å and 4 Rb (3 at 3.30 to 3.51 and 1 at 4.03 to 4.13 Å)", "S8": "1 P at 2.06 Å, 2 La at 3.01 and 3.15 Å and 1 Rb at 3.31 Å"}, "shortest_distances_of_other_pairs_Å": {"Rb–P": 3.6}, "lowest_mixture_of_other_formulas": [{"formula": "Rb2LaP2S7", "space_group": "P2_1/c", "share_of_atoms": 0.6, "formation_energy_eV_per_atom": -1.273, "structure_is_by_analogy": true}, {"formula": "Rb3PS4", "space_group": "Pnma", "share_of_atoms": 0.229, "formation_energy_eV_per_atom": -1.205, "structure_is_from": "the Materials Project"}, {"formula": "Rb4P2S9", "space_group": "C2/c", "share_of_atoms": 0.107, "formation_energy_eV_per_atom": -0.937, "structure_is_by_analogy": true}, {"formula": "LaS2", "space_group": "Pnma", "share_of_atoms": 0.064, "formation_energy_eV_per_atom": -2.184, "structure_is_from": "the Materials Project"}], "energy_above_that_mixture_meV_per_atom": -21}, "notes_on_the_results": {"notes": ["Through its 8 S, La shares a face with 1 P, edges with 2 P, and corners with 2 La and 1 P. Through its 4 S, P1 shares a face with 1 La. Through its 4 S, P2 shares edges with 2 La, and a corner with 1 La. That count leaves out Rb.", "The formation energy is relative to bcc Rb, double hcp La, black P (measured enthalpies usually start from red P or else from white P, which lies higher) and orthorhombic S₈.", "No moments survive from a start with parallel spins.", "The band gap is indirect, from the zone-boundary point k = (0.5, 0, 0) to Γ. The least direct gap lies at Γ. Here k is in the reciprocal axes of the conventional cell."], "on_the_method": {"known_error": "On compounds with a large volume per atom in our tests, it missed measured formation enthalpies by 0.06 eV per atom and volumes by 1.7% on average. Its competing phases and elements may have used any of our builds. Put on one zero, their energies agreed within 0.13 meV per atom in nine of ten, but about one magnetic run in fifty ended in another state."}}, "run_times": {"relaxation_and_ground_state": ["The learned potential PET-MAD, first guess at the structure, which DFT may not use (28 atoms): 12 s on 4 vCPUs (AMD EPYC).", "r²SCAN+rVV10 single point, 2 runs (28 atoms): 11 s (12 k-points, spin-polarised) and 19 s (48 k-points) on 16 vCPUs (Intel Xeon).", "r²SCAN+rVV10 relaxation (28 atoms, 12 k-points, 8 steps): 20 s on 16 vCPUs (Intel Xeon).", "r²SCAN+rVV10 single point with band energies, 2 runs (28 atoms, 12 k-points): 25 s (bands at 21 k-points) and 39 s (bands at 59 k-points) on 16 vCPUs (Intel Xeon).", "Together these used 31 vCPU-minutes."]}}